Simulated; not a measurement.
{"title": "Electromigration: the electrons' wind on Al as it jumps into a vacancy of AuAl", "method": "Plane-wave PAW DFT, at 570 eV with a Fermi–Dirac smearing of 0.1 eV and no spin–orbit coupling, in a cell of 128 sites at the cold lattice. r²SCAN relaxed this named jump's ends, from shaken starts, and its path, by a nudged elastic band of five images that also tried three routes to the side, and searched its start and top for lower electronic states. Other routes through the crystal weren't searched here. On a spline through that band, and with no further relaxation, 11 images gave self-consistent Hamiltonians on 4×4×4 k-points, which the program projected on s, p and d orbitals on 2×2×2. The highest energy is that of a parabola through the top three. The wind is from our own script, and not from that program. It sets each Hamiltonian into the infinite crystal, solves for the scattered waves at the Fermi level (broadened by 0.06 eV) to all orders, fills them as a current would with one relaxation time for all, and sums their work on the atom and its yielding neighbours. Between images it interpolates the Hamiltonians by a cubic, and takes more points of that wherever the force peaks. PBEsol, RPBE and LAK take the same path, scaled to each one's own volume of the crystal, and start from the same spin state. This is a jump in the bulk, whereas atoms in a thin line mostly move along its boundaries and faces. LAK's energies aren't given.", "our tests": "From cells of 64 sites to ones of 108 or 125, r²SCAN's K changed by 1 to 11% for the own atoms of Al, Cu and Mo, by 9 µΩ·cm (over half of a value near zero) for Rh's, and by 40% for Ni in NiAl. From about 100 sites to twice as many, it changed by 7% for that jump and by 4% for one of Al in CuAl2. Twice as many images changed it by 2% or less for Mn in Cu and Nb in Al3Nb, by 3 and 12 µΩ·cm (17% and nearly all, of values near zero) for Ir in IrAl and Rh in RhSi, and by 6 to 48% for Co in Cu, Rh, Ir, W and Co2Si, whose electronic state seems to switch on the way. A band of 11 images changed it by at most 5% in five crooked jumps, and twice the broadening raised Mo's by 11%. On unrelaxed jumps in PBEsol, a rough second route through the program's own linear response gave the force at the top within about 15% in Cu and Al and 35% in Mo. The single relaxation time is untested, and matters most where electrons and holes nearly cancel.", "lab check": "This method missed its lab check. Against 14 firmly measured effective charges times resistivities, nearly all in noble or simple metals, the main method had the wrong sign in 1 (sodium, whose cold cell distorted), and erred by a factor of 1.7 on average, with a wrong sign counted as tenfold. Against 14 less certain ones it had the wrong sign in 4, and the factor was 3.3. In transition metals its sign was wrong in 3 of 4. Most measurements include the direct force, and laboratories differ severalfold. We found none for Ru, Mo, Rh, Ir, W or a compound.", "host": {"formula": "AuAl", "structure": "space group P2_1/m", "space group": "P2_1/m (11)", "a, b and c in r²SCAN, Å": [6.327, 3.428, 6.341], "α, β and γ, degrees": [90.0, 92.1, 90.0]}, "jump": {"sites": "from the Al site 2e (number 1) to another", "length, Å": 2.99, "in units of a, b and c": [0.16, -0.5, 0.36], "its path, in r²SCAN": "With its copies this jump leads only along chains. The path bends 0.6 Å off the straight line."}, "result": {"about": "K is the current's work over the whole jump, divided by the jump's length, the charge e and the current density. It's negative where the atom is pushed along the electrons' flow, towards the anode, and K over the metal's resistivity is the wind's part of this jump's effective charge Z*. The field's direct force isn't in it. An element's measured Z* combines all the jumps that carry it through the crystal, and a solute's also has the flow of vacancies around it.", "the wind's coefficient K, in µΩ·cm, for a current along the jump": {"r²SCAN": -68, "PBEsol": -57, "RPBE": -68, "LAK": -91}, "K with the Fermi level 0.05 eV lower and higher, in r²SCAN": [-69, -66], "direction": "As calculated, with the current along the jump, the wind pushes it along the electrons' flow in each method, and their range is 48% of their mean.", "the size of its mean force at 10 MA/cm², in r²SCAN, eV/µm": 0.068, "the highest energy over the start, with no current, eV": {"r²SCAN": 0.64, "PBEsol": 0.65, "RPBE": 0.58}, "rates": {"about": "The common logarithm of (kT/h) exp(−E/kT), per second, for this jump once the vacancy is there, with the highest energy as E. The prefactor is assumed, so it may be a power of ten or two off. In our tests, larger cells changed such barriers by up to 7%, or by up to about 2.5 powers of ten at 105 °C.", "105 °C": {"r²SCAN": 4.4, "PBEsol": 4.2, "RPBE": 5.2}, "400 °C": {"r²SCAN": 8.4, "PBEsol": 8.3, "RPBE": 8.8}}}, "along the path, in r²SCAN": {"the atom's progress along the jump at each image, Å": [0.14, 0.34, 0.6, 0.9, 1.19, 1.5, 1.83, 2.12, 2.37, 2.61, 2.84], "energy at each image, eV": [0.0, 0.05, 0.2, 0.46, 0.63, 0.63, 0.55, 0.42, 0.22, 0.06, 0.0], "K in each stretch between images, µΩ·cm": [-27, -51, -90, -128, -126, -103, -88, -60, -23, -3], "its nearest atoms in r²SCAN, Å": {"at the start": ["2 Au at 2.56", "1 Au at 2.63", "1 Au at 2.70", "1 Au at 2.75", "1 Au at 2.84", "1 Al at 2.92"], "at the top": ["1 Au at 2.39", "1 Au at 2.43", "1 Al at 2.69", "1 Au at 2.69"]}, "the whole defect's resistivity, µΩ·cm per at.%": {"by our script, with Ziman's formula, along the jump": {"at the start": 10.4, "at the middle image": 12.6}, "at the start, as a mean over directions": {"by that formula": 14.2, "by the program's own solver, in r²SCAN": 13.2}}}, "series": ["The electrons' wind on the host atoms in conductors for wiring"], "structures, in r²SCAN": {"crystal": {"primitive vectors, Å": [[0.0, -3.4282, 0.0], [-6.3267, 0.0, -0.0084], [0.2386, 0.0, -6.3361]], "atoms, Å": ["Al -0.4521 -0.857 -1.137", "Al -5.6361 -2.5711 -5.2074", "Al -2.6559 -0.857 -4.2984", "Al -3.4323 -2.5711 -2.046", "Au -4.3635 -0.857 -0.1241", "Au -1.7247 -2.5711 -6.2203", "Au -5.0217 -0.857 -3.1554", "Au -1.0665 -2.5711 -3.189"], "supercell, in primitive vectors": [[4, 0, 0], [0, -1, -2], [-2, 2, 0]]}, "the jump's two sites, Å": [[-0.4521, -0.857, -1.137], [0.4521, -2.5711, 1.137]], "the atom and its nearest at the start, from its first site": ["Al 0.038 -0.1 0.098", "Au -1.578 -1.714 1.25", "Au 2.424 -0.057 1.025", "Au -1.499 1.707 1.23", "Au 1.746 0.016 -1.994", "Au -0.61 -1.713 -2.039", "Au -0.62 1.699 -1.998", "Al 0.93 1.655 2.254", "Al 0.04 -3.329 0.101", "Al 0.019 3.43 0.014", "Al -2.998 -1.711 -0.896", "Al -3 1.714 -0.907", "Al 3.32 -1.713 -0.893", "Al 3.333 1.709 -0.854", "Al -2.404 -0.017 3.163", "Al -2.178 -0.006 -3.155", "Au -3.929 0.034 1.028", "Au 2.426 -3.372 1.028", "Au 1.747 -3.438 -1.991", "Au 2.425 3.449 1.043"], "the atom and its nearest at the top, from its first site": ["Al 0.197 -0.469 1.331", "Au -1.712 -1.907 1.267", "Au 2.544 0.059 1.016", "Au -1.429 1.666 1.251", "Al 0.987 1.913 2.294", "Au 1.481 -0.054 4.085", "Al 0.03 -3.354 0.064", "Al -2.449 -0.017 3.141", "Au -0.85 -1.724 4.211", "Au 1.712 0.016 -1.966", "Au -0.604 -1.757 -2.021", "Au 2.422 -3.403 1.008", "Au -0.862 1.704 4.292", "Al 3.291 -1.686 -0.868", "Al -2.984 -1.715 -0.936", "Al 0.019 3.406 -0.021", "Au -0.591 1.766 -2.035", "Au -3.894 0.043 0.976", "Al 3.933 -0.035 3.177", "Au 1.501 -3.452 4.303", "Al -2.916 1.709 -0.904"]}, "run_times": ["r²SCAN relaxation of the perfect crystal (8 atoms): 69 s on 8 vCPUs (AMD EPYC).", "r²SCAN relaxations and nudged elastic band in the DFT code, in which at least one calculation stopped for want of memory (127 atoms): 11,646 s on 16 vCPUs (Intel Xeon 6975P-C).", "r²SCAN relaxations and nudged elastic band in the DFT code (127 atoms): 203 s on one H100.", "r²SCAN single points along a jump, with their models in local orbitals, in the DFT code (127 atoms): 9,538 s on 32 vCPUs (Intel Xeon).", "PBEsol stresses of the perfect crystal, for its volume, in the DFT code (8 atoms): 136 s on 8 vCPUs (AMD EPYC).", "PBEsol single points along a jump, with their models in local orbitals, in the DFT code (127 atoms): 6,039 s on 32 vCPUs (Intel Xeon).", "RPBE stresses of the perfect crystal, for its volume, in the DFT code (8 atoms): 139 s on 8 vCPUs (AMD EPYC).", "RPBE single points along a jump, with their models in local orbitals, in the DFT code (127 atoms): 13,832 s on 32 vCPUs (Intel Xeon).", "LAK stresses of the perfect crystal, for its volume, in the DFT code (8 atoms): 95 s on 8 vCPUs (Intel Xeon).", "LAK single points along a jump, with their models in local orbitals, in the DFT code (127 atoms): 9,050 s on 32 vCPUs (Intel Xeon).", "r²SCAN residual resistivity in the DFT code (127 atoms): 582 s on 16 vCPUs (AMD EPYC)."]}